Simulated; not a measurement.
{"formula": "Ba2Ir3O9", "space_group": "I23", "property": "relaxed structure and formation energy", "method": {"name": "r²SCAN", "program": "our DFT code", "known_error": "On oxides and halides in our tests, it missed measured formation enthalpies by 0.07 eV per atom and volumes by 1% on average. Its competing phases and elements may have used any of our builds. Put on one zero, their energies agreed within 0.13 meV per atom in nine of ten, but about one magnetic run in fifty ended in another state."}, "notes": ["A learned potential took the relaxation's first steps, and DFT finished it. No distortion of lower symmetry was looked for, except any that an order of spins or orbitals brings, so the crystal may be unstable against one.", "The values with spin–orbit coupling rest on a further run, with no atom moved and the spins started along c. All the others leave it out. In our tests on six compounds, our DFT code and VASP differed by 0.01 eV per atom on average in the coupling's effect on the formation energy.", "The hull is built from a list of measured and predicted phases of these elements, in the same method. Most of those were relaxed by a learned potential and then loosely by DFT, which in a few left the potential's cell as it was.", "In our tests the cohesive energies of 22 transition metals missed by 0.4 eV per atom on average, and a compound carries its elements' errors in proportion.", "The states at the Fermi level are averaged over about 0.1 eV.", "A label such as O1 counts that element's sites, in the structure's order.", "The formation energy is relative to bcc Ba, fcc Ir and O₂ molecules.", "Our list of phases has no other structure of this formula, so none was compared.", "Without a U, r²SCAN can turn an insulating oxide or halide with moments into a metal.", "The magnetic orders were compared without spin–orbit coupling, which is strong on Ir, and can change which is lowest.", "r²SCAN can give a metal moments that are too large, or that the real one lacks, and can choose the wrong order."], "values": {"formation_energy_eV_per_atom": -1.595, "energy_above_hull_meV_per_atom": 0, "cohesive_energy_eV_per_atom": 5.24, "band_gap_eV": 0.0, "states_at_fermi_level_per_eV_per_atom": 0.33, "unenhanced_sommerfeld_coefficient_mJ_per_K2_per_mol_of_atoms": 0.78, "density_g_per_cm3": 7.82, "volume_Å3_per_atom": 15.09, "magnetic_order": "antiferromagnetic", "kind_of_order_is_decided_in_this_method": true, "net_moment_μB_per_formula_unit": 0.0, "formation_energy_with_spin_orbit_eV_per_atom": -1.626, "band_gap_with_spin_orbit_eV": 0.0, "states_at_fermi_level_with_spin_orbit_per_eV_per_atom": 0.49, "dimensions_of_bonding": 3, "is_polar": false, "nearest_neighbours_Å": {"Ir–O": 1.95, "Ba–O": 2.62}, "neighbours": {"Ba": "9 O (3 at 2.62, 3 at 2.81 and 3 at 3.00 Å)", "Ir": "6 O (2 at 1.95, 2 at 1.98 and 2 at 1.99 Å) [IrO₆ octahedron, angles 84 to 97°]", "O1": "2 Ir at 1.99 Å (96° apart) and 2 Ba at 3.00 Å", "O2": "2 Ir at 1.95 and 1.98 Å (131° apart) and 2 Ba at 2.62 and 2.81 Å"}, "shortest_distances_of_other_pairs_Å": {"Ir–Ir": 2.96, "Ba–Ir": 3.45}, "lowest_mixture_of_other_formulas": [{"formula": "Ba4Ir6O19", "space_group": "I23", "share_of_atoms": 0.691, "formation_energy_eV_per_atom": -1.574, "structure_is_by_analogy": true}, {"formula": "BaIrO3", "space_group": "Pnma", "share_of_atoms": 0.238, "formation_energy_eV_per_atom": -1.826, "structure_is_from": "our own calculations"}, {"formula": "IrO2", "space_group": "P4_2/mnm", "share_of_atoms": 0.071, "formation_energy_eV_per_atom": -0.949, "structure_is_from": "the Materials Project"}], "energy_above_that_mixture_meV_per_atom": -6}, "structure": {"cell": {"a": 9.455}, "sites": [["Ba", "8c", 0.1893, 0.1893, 0.1893], ["Ir", "12e", 0.3435, 0.5, 0], ["O", "12d", 0.3594, 0, 0], ["O", "24f", 0.0154, 0.3433, 0.7053]], "relaxed_in": "r²SCAN", "before_relaxation": {"source": "a calculated one from the Materials Project", "space_group": "I23", "cell": {"a": 9.492}, "sites": [["Ba", "8c", 0.189, 0.189, 0.189], ["Ir", "12e", 0.3435, 0.5, 0], ["O", "12d", 0.3584, 0, 0], ["O", "24f", 0.0154, 0.3436, 0.7055]]}}, "notes_on_the_results": {"notes": ["Through its 9 O, Ba shares faces with 3 Ir, edges with 3 Ir, and corners with 9 Ba and 3 Ir. Through its 6 O, Ir shares faces with 2 Ba, edges with 2 Ba and 1 Ir, and corners with 2 Ba and 4 Ir (Ir–O–Ir 131°).", "The BaIrO₃ in the mixture lies 11 meV per atom below a measured form, which is in space group C2/m (COD 4124001).", "In its magnetic order, a distortion shifts atoms by up to 0.02 Å, which is averaged out in the structure that is given. Before that averaging, 2/3 of Ir has 6 O (2 at 1.95, 2 at 1.98 and 2 at 1.99 Å) and 1/3 has 6 O (1 at 1.93, 1 at 1.94 and 4 at 1.99 Å).", "Spin–orbit coupling takes its largest spin moment from 0.42 to 0.13 μB."]}, "run_times": {"relaxation_and_ground_state": ["The learned potential PET-MAD, first guess at the structure, which DFT may not use (28 atoms): 13 s on 4 vCPUs (AMD EPYC).", "Our DFT code, r²SCAN single point, 2 runs (28 atoms): 16 s (4×4×4 k-mesh, light settings) and 33 s (3×3×3 k-mesh, spin-polarised) on 4 vCPUs (AMD EPYC).", "Our DFT code, r²SCAN single point, 16 runs (spin-polarised): from 13 s (56 atoms, 32 k-points, light settings) to 2.3 min (56 atoms, 108 k-points) on 16 vCPUs (AMD EPYC), summing to 12 min.", "Our DFT code, r²SCAN relaxation, 4 runs (spin-polarised): from 46 s (28 atoms, 5×5×5 k-mesh, 6 steps) to 3.5 min (56 atoms, 50 k-points, 6 steps) on 16 vCPUs, summing to 7.8 min.", "Our DFT code, r²SCAN single point, 2 runs (56 atoms, 32 k-points, spin-polarised, light settings): 7.8 to 11 min each on 16 vCPUs (AMD EPYC).", "Our DFT code, r²SCAN single point with band energies (56 atoms, 108 k-points, bands at 78 k-points, spin-polarised): 5.2 min on 16 vCPUs (AMD EPYC).", "Our DFT code, r²SCAN single point with density of states (56 atoms, 30 k-points, 240-point k-mesh for the density of states, spin-polarised): 3.9 min on 16 vCPUs (AMD EPYC).", "Our DFT code, r²SCAN+SOC single point with density of states (56 atoms, 30 k-points, 240-point k-mesh for the density of states): 74 min on 16 vCPUs (AMD EPYC).", "Together these used 33 vCPU-hours."]}}